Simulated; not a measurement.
{"formula": "CrRh2Ir", "space_group": "Ama2", "property": "plasma frequency and Fermi velocity", "method": {"name": "r²SCAN", "program": "The DFT code and BoltzTraP2 26.3.1", "known_error": "In our tests on 28 metals, its plasma frequencies missed the measured ones by 13% in the median and were mostly too high, most of all in the magnets Fe and FeSn, at 1.7 and 2.6 times the measured."}, "notes": ["BoltzTraP2 interpolated the bands from 693 irreducible k-points. The sums over the Fermi surface are at 300 K, without spin–orbit coupling. The plasma frequency is Drude's, unscreened. All electrons are taken to have one mean free path λ, which isn't calculated. Correlations that make electrons heavier are left out.", "These are the figures of the magnetic order that is given, and can change much with that order.", "The remaining notes are on the crystal's structure and ground state.", "r²SCAN puts the magnetic metals Cr, Fe and Co too low in energy beside many of their compounds, so one that has been made can seem unstable, most of all where that element is among its competing phases.", "r²SCAN can give a metal moments that are too large, or that the real one lacks, and can choose the wrong order."], "caution": "The crystal's structure or ground state is in some doubt; see the notes after the results.", "structure": {"cell": {"a": 4.299, "b": 9.343, "c": 5.406}, "sites": [["Cr", "4b", 0.25, 0.1663, 0], ["Rh", "4b", 0.25, 0.1684, 0.5002], ["Rh", "4b", 0.25, 0.4159, 0.2516], ["Ir", "4b", 0.25, 0.4157, 0.7475]], "relaxed_in": "r²SCAN", "starting_structure": "a calculated one from the Open Quantum Materials Database"}, "values": {"plasma_frequency_eV": 4.28, "rms_fermi_velocity_1e5_m_per_s": 3.22, "resistivity_times_mean_free_path_1e-16_ohm_m2": 9.28, "lowest_plasma_frequency_eV": 3.21, "highest_plasma_frequency_eV": 4.76, "resistivity_times_mean_free_path_along_best_axis_1e-16_ohm_m2": 7.71, "resistivity_times_mean_free_path_along_worst_axis_1e-16_ohm_m2": 14.9}, "ground_state": {"method": "r²SCAN", "program": "dft", "energy_above_hull_meV_per_atom": 25, "magnetic_order": "antiferromagnetic"}, "notes_on_the_results": {"notes": ["The plasma frequency is 4.76 eV along c, 4.68 along b and 3.21 along a, with a root mean square of 4.28. On their own k-mesh, these sums have 0.91 states per eV and atom at the Fermi level.", "The resistivity times λ is 7.71 × 10⁻¹⁶ Ω m² along c, 7.91 along b and 14.9 along a, with a harmonic mean of 9.28.", "The remaining notes are on the crystal's structure and ground state.", "In its magnetic order, a distortion shifts atoms by up to 0.02 Å, which is averaged out in the structure that is given."]}, "run_times": {"this_property": ["r²SCAN single point with band energies, 7 runs (16 atoms, 405 k-points, spin-polarised): from 42 s (bands at 107 k-points) to 2.4 min (bands at 320 k-points) on 16 vCPUs (AMD EPYC), summing to 11 min.", "BoltzTraP2, band interpolation and Boltzmann transport, 3 runs (16 atoms, 38 bands): from 7 s (107 irreducible k-points) to 11 s (693 irreducible k-points) on 4 vCPUs (Intel Xeon), summing to 26 s.", "Together these used 2.9 vCPU-hours."]}}